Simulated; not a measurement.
{"formula": "MoPt2GeSi2", "space_group": "Pmc2_1", "property": "plasma frequency and Fermi velocity", "method": {"name": "r²SCAN", "program": "The DFT code and BoltzTraP2 26.3.1", "known_error": "In our tests on 28 metals, its plasma frequencies missed the measured ones by 13% in the median and were mostly too high, most of all in the magnets Fe and FeSn, at 1.7 and 2.6 times the measured."}, "notes": ["BoltzTraP2 interpolated the bands from 496 irreducible k-points. The sums over the Fermi surface are at 300 K, without spin–orbit coupling. The plasma frequency is Drude's, unscreened. All electrons are taken to have one mean free path λ, which isn't calculated. Correlations that make electrons heavier are left out."], "structure": {"cell": {"a": 3.522, "b": 9.297, "c": 5.538}, "sites": [["Mo", "2a", 0, 0.1046, 0], ["Pt", "2a", 0, 0.2076, 0.4959], ["Pt", "2b", 0.5, 0.4626, 0.5014], ["Ge", "2a", 0, 0.3744, 0.8412], ["Si", "2b", 0.5, 0.0627, 0.6723], ["Si", "2b", 0.5, 0.2762, 0.1907]], "relaxed_in": "r²SCAN", "starting_structure": "a calculated one from the Open Quantum Materials Database"}, "values": {"plasma_frequency_eV": 3.59, "rms_fermi_velocity_1e5_m_per_s": 6.34, "resistivity_times_mean_free_path_1e-16_ohm_m2": 25.1, "lowest_plasma_frequency_eV": 2.51, "highest_plasma_frequency_eV": 4.14, "resistivity_times_mean_free_path_along_best_axis_1e-16_ohm_m2": 19.5, "resistivity_times_mean_free_path_along_worst_axis_1e-16_ohm_m2": 50.2}, "ground_state": {"method": "r²SCAN", "program": "dft", "energy_above_hull_meV_per_atom": 10, "magnetic_order": "none"}, "notes_on_the_results": {"notes": ["The plasma frequency is 4.14 eV along a, 3.90 along c and 2.51 along b, with a root mean square of 3.59. On their own k-mesh, these sums have 0.19 states per eV and atom at the Fermi level.", "The resistivity times λ is 19.5 × 10⁻¹⁶ Ω m² along c, 20.7 along a and 50.2 along b, with a harmonic mean of 25.1."]}, "run_times": {"this_property": ["r²SCAN single point with band energies, 5 runs (12 atoms, 240 k-points): from 18 s (bands at 90 k-points) to 43 s (bands at 320 k-points) on 16 vCPUs (Intel Xeon), summing to 2.3 min.", "BoltzTraP2, band interpolation and Boltzmann transport, 3 runs (12 atoms, 4 bands): from 4 s (90 irreducible k-points) to 5 s (496 irreducible k-points) on 4 vCPUs (Intel Xeon), summing to 13 s.", "Together these used 37 vCPU-minutes."]}}